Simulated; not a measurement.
{"formula": "SiP2", "space_group": "Pbam", "property": "point defect", "of": {"defect": "P vacancy", "site": ["P", "4g", 0.1709, 0.2959, 0]}, "method": {"name": "DD-RSH-CAM supercell at one k-point, with the atoms held where r²SCAN+rVV10 left them after a search in PBEsol, and corrected for its size", "program": "VASP 6.6.1, with our DFT code for the band gap and the permittivities, and pydefect 0.10.1 for the correction", "known_error": "This sort of defect wasn't checked systematically, but donors' levels deeper than 0.1 eV were 0.4 eV from measured ones on average, and anion vacancies' 0.2 eV."}, "notes": ["The remaining notes are on the crystal's structure and ground state.", "The gap in r²SCAN+rVV10 is typically 20 to 30% too narrow, by our tests."], "caution": "Some of these results are doubtful; see the notes after them.", "structure": {"cell": {"a": 9.917, "b": 14.535, "c": 3.439}, "sites": [["Si", "4g", 0.093, 0.1505, 0], ["Si", "4h", 0.1895, 0.7661, 0.5], ["P", "4g", 0.1709, 0.2959, 0], ["P", "4g", 0.2277, 0.5529, 0], ["P", "4h", 0.0422, 0.8849, 0.5], ["P", "4h", 0.1109, 0.6145, 0.5]], "relaxed_in": "r²SCAN+rVV10", "starting_structure": "a calculated one from the Materials Project"}, "values": {"host_band_gap_eV": 1.95, "stable_charges": [1, 0, -1], "further_charges_may_be_stable": true, "transition_levels": [{"charges": "+1/0", "above_valence_band_eV": 0.57, "below_conduction_band_eV": 1.38}, {"charges": "0/-1", "above_valence_band_eV": 1.15, "below_conduction_band_eV": 0.79}]}, "ground_state": {"method": "r²SCAN+rVV10", "program": "our DFT code", "energy_above_hull_meV_per_atom": 23, "magnetic_order": "none"}, "notes_on_the_results": {"notes": ["Charges from +3 to −1 were calculated, in a supercell of 72 atoms whose images lie 9.9 Å apart. There, at one mean-value k-point, away from Γ, VASP relaxed 16 defect structures with PBEsol, and then, with r²SCAN+rVV10, the best at each charge that the defect held. A relaxation stops, often at its first step in the second functional, once it is predicted to gain under 4 meV more in the first or 8 meV in the second, and that gain is counted. One that runs out of steps may have up to 50 meV left. The size correction (after Kumagai and Oba) uses a static permittivity of 7.4 to 10.9 by axis. Of two sites it is on the one that is lowest at a charge of +1, by 0.09 eV in PBEsol. Its other charges were started only there, and on another site its levels may differ. Of the four sites that P has, only three were calculated.", "VASP then ran DD-RSH-CAM on three of the defect's structures and on the perfect cell, with the atoms held. Those are the states that were stable in r²SCAN or might become so, and the hybrid hasn't tested any other charge. The valence-band top is the perfect cell's highest level, moved by r²SCAN's step from its k-point to the true top, and the gap of 1.9 eV is DD-RSH-CAM's by our DFT code. DD-RSH-CAM's share of exact exchange falls from 100% at short range to 12% at long range, which is the inverse of the crystal's electronic permittivity, and is half way between at 0.4 Å.", "As the Fermi level rises through the gap, the defect's charge seems to go from +1 to 0, then −1. (+1/0) lies 0.57 eV above the valence-band top and 1.38 eV below the conduction-band bottom. (0/−1) lies 1.15 eV above the valence-band top and 0.79 eV below the conduction-band bottom.", "Counting from the valence-band top, the study from r²SCAN+rVV10's energies, in HSE06's gap of 1.9 eV, has (+1/0) at 0.55 eV; (0/−1) at 1.12 eV. That puts (+1/0) 1.33 eV and (0/−1) 0.75 eV below HSE06's conduction-band bottom.", "At a charge of +1, its 3 nearest Si (at first 2.25 Å away) move by up to 0.1 Å outwards and 0.2 Å inwards. At a charge of 0, with one unpaired electron and 52% of the atoms' spin on two Si, its 3 nearest Si (at first 2.25 Å away) move by up to 0.1 Å outwards and 0.5 Å inwards, and 3 atoms have between them formed 2 Si–Si bonds of 2.63 Å. At a charge of −1, its 3 nearest Si (at first 2.25 Å away) move by up to 0.7 Å inwards, and 3 atoms have between them formed 2 Si–Si bonds of 2.45 Å.", "It didn't settle on every site, so a lower one may have been missed.", "The study in r²SCAN has these doubts, which the hybrid hasn't tested. A separate search, for the crystal's doping limits, found this defect lower, with a formation energy at the valence-band top of 3.48 eV at a charge of −1, though perhaps on another site. So a stable charge or a level may be missing or wrong here.", "The remaining notes are on the crystal's structure and ground state.", "The crystal lies 23 meV per atom above another structure of this formula, a measured one (COD 8104412) in space group Pa-3, whose strongest bonds, judged by their lengths, form a three-dimensional network."]}, "run_times": {"this_property": ["Our DFT code, r²SCAN DFPT permittivity and Born charges with their ground state (24 atoms, 60 k-points, further k-points of its own for the field's response): 94 s on 16 vCPUs (AMD EPYC).", "Our DFT code, RPA@r²SCAN dielectric matrix at one q-point with its ground state (24 atoms, 3 k-points, 2,068 empty bands, 150 eV screening cutoff): 2.1 min on 16 vCPUs (AMD EPYC).", "Our DFT code, DD-RSH-CAM single point (24 atoms, 32 k-points): 75 s on 32 vCPUs (AMD EPYC).", "Our DFT code, DD-RSH-CAM's screened stand-in single point with band energies (24 atoms, 32 k-points, bands at 4 k-points): 2.5 min on 32 vCPUs (Intel Xeon).", "Our DFT code, r²SCAN single point (24 atoms, 20 k-points): 10 s on 4 vCPUs (AMD EPYC).", "Our DFT code, r²SCAN single point (24 atoms, 84 k-points): 7 s on 16 vCPUs (AMD EPYC).", "Our DFT code, r²SCAN single point with band energies, 2 runs (24 atoms, 20 k-points): 8 s (bands at 24 k-points) and 10 s (bands at 43 k-points) on 16 vCPUs (AMD EPYC).", "Our DFT code, r²SCAN single point with band energies, 2 runs (24 atoms): 11 s (20 k-points, bands at 7 k-points) and 17 s (42 k-points, bands at 4 k-points) on 4 vCPUs.", "Our DFT code, HSE06 single point with band energies (24 atoms, 32 k-points, bands at 4 k-points): 3.3 min on 32 vCPUs (Intel Xeon).", "Our DFT code, r²SCAN DFPT Γ-point phonons, permittivity and Born charges with their ground state (24 atoms, 60 k-points, further k-points of its own for the field's response): 89 s on 16 vCPUs (AMD EPYC).", "pydefect, finite-size charge corrections, 17 runs: 2 to 3 s each on 4 vCPUs, summing to 36 s.", "Its runs, timed or not, include those on the perfect crystal, and the semilocal search for the defect's structures."]}}